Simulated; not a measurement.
{"formula": "Pd8SbAs2", "space_group": "C2/m", "property": "optical response and colour of a metal", "method": {"name": "r²SCAN", "program": "dft", "known_error": "In our tests on 21 metals, its reflectance near 633 nm missed the measured one by 4 percentage points in the median, but by 19 to 28 in copper, TiN and AuAl₂, and in an earlier test by 38 in VN."}, "notes": ["The spectrum is that of independent particles, without local fields or spin–orbit coupling. The free electrons' damping isn't calculated, but taken as 0.1 eV. The transitions between bands are smeared by 0.1 eV, and their lifetimes, which would smooth peaks and dips, are left out.", "A reflectance is a flat surface's at normal incidence, and the colour is that of its mirror reflection in daylight. They and ε are means over polarisations. The film is free-standing and has that mean ε, and the sunlight is AM1.5G. The sphere is far smaller than the wavelength, and a value for a range is a mean over photon energy.", "The lowest plasmon is taken as the first energy at which ε₁ rises through zero with an ε₂ under 2, or under 5 if that zero is sharp. The strongest peak of energy loss can lie far higher. Over 8 eV ε₁ often grazes zero, so the plasmon can be many eV wide, and another zero could have counted. Its energy hasn't been tested against measurement."], "values": {"unscreened_plasma_energy_of_free_electrons_eV": 4.04, "least_unscreened_plasma_energy_over_polarisations_eV": 3.52, "polarisation_of_plasmon_and_onset": "in the direction in which the crystal conducts best", "lowest_plasmon_eV": 15.05, "interband_onset_eV": null, "reflectance_percent": {"450 nm": 45, "550 nm": 54, "633 nm": 59, "650 nm": 60}, "permittivity_at_633_nm": {"ε1": -5.5, "ε2": 17}, "interband_ε2": {"0.5 eV": 60, "0.75 eV": 48, "1 eV": 37, "1.25 eV": 28, "1.5 eV": 26, "2 eV": 16, "3 eV": 11, "5 eV": 6.8}, "plasmonic_quality_−ε1/ε2_at_633_nm": 0.32, "colour_CIELAB": {"L*": 78, "a*": 1, "b*": 9, "C*": 9}, "sunlight_absorbed_by_an_opaque_piece_percent": 41, "daylight_through_a_10_nm_film_percent": 30, "width_of_hyperbolic_range_eV": 0.0, "absorption_of_a_small_sphere_in_water_um2_per_um3": {"400 to 700 nm": 19, "700 to 1350 nm": 5.0}, "mean_interband_ε2_from_800_to_2500_nm": 38}, "structure": {"cell": {"a": 14.671, "b": 4.069, "c": 6.34, "beta": 112.63}, "sites": [["Pd", "4i", 0.0928, 0, 0.466], ["Pd", "4i", 0.1758, 0, 0.9544], ["Pd", "4i", 0.3118, 0, 0.7038], ["Pd", "4i", 0.4662, 0, 0.2345], ["Sb", "2a", 0, 0, 0], ["As", "4i", 0.3158, 0, 0.3196]], "relaxed_in": "r²SCAN", "starting_structure": "a calculated one from the Alexandria database"}, "ground_state": {"method": "r²SCAN", "program": "dft", "energy_above_hull_meV_per_atom": 11, "magnetic_order": "none"}, "notes_on_the_results": {"notes": ["The free electrons' plasma energy is 4.04 eV (4.5 along b, 4.0 along c and 3.5 perpendicular to the bc plane). The plasmon is given for light polarised in the direction in which the crystal conducts best. That polarisation's ε₁ first rises through zero at 2.59 eV, but with an ε₂ of 9.7 that is too damped to count as a plasmon. The lowest zero that is sharp, or has little loss, is the plasmon at 15.05 eV.", "For light polarised in the direction in which the crystal conducts best, the ε₂ of the transitions between bands is already over 1 at 0.3 eV, the lowest energy that is looked at, so no onset is given. A clear window, in which it stays under 1 just above the plasmon, is looked for only where the plasmon lies under 5 eV.", "At 633 nm, depending on the polarisation, the reflectance runs from 56 to 61%, a contrast of 5 points.", "The absorption of a small sphere of it in water has no strong, clear peak between 0.5 and 5 eV, but rises to 65 μm² per μm³ by 5 eV. The sphere's plasmon needs ε₁ near −3.5 and a small ε₂.", "From 2.60 eV to 3.84 eV, ε₁ is negative for one polarisation and positive for another, and that is the widest of several such stretches. But to count as hyperbolic it has to be larger in size than ε₂ in both, and no such range is 0.05 eV wide. Within that stretch it comes nearest at 3.04 eV, where ε is −0.99 + 12i at 27° from a and 1.1 + 10i along b."]}, "run_times": {"this_property": ["r²SCAN single point with independent-particle optics (11 atoms, 384 k-points, 189 bands, k·p interpolation between the k-points): 73 s on 16 vCPUs (AMD EPYC)."]}}